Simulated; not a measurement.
{"material": "AlN with Li on 8.33% of the cation sites and Ti on 16.7% of the cation sites, stress-free", "series": ["AlN with n Li on cation sites and 2n Ti on cation sites, in a cell of 48 formula units, stress-free: the number n changes", "AlN with 4 Li on cation sites and 8 X on cation sites, in a cell of 48 formula units, stress-free: the element X changes"], "method": "Plane-wave PAW DFT in our DFT code, with static nuclei, in a neutral periodic cell of 48 formula units, Al36Ti8Li4N48. Structures were searched with the learned potential PET-MAD, which also proposed the steps, and relaxed on r²SCAN+rVV10's forces at the k-point (¼, ¼, ¼). Values in r²SCAN, PBEsol and LDA are each relaxed again in that functional, on its own lattice, and HSE06's are single points on the r²SCAN+rVV10 structures. Energies, gaps and charges are taken on four k-points that include Γ, after a search for lower electronic states, which also tries spin in the main method, and in the others if the gap is narrow. A gap is between the last filled and the first empty level there, a defect's included. The smooth cutoff is centred at 570 eV, or 510 eV in HSE06. The cell's size and c/a are free, and it keeps its hexagonal shape. The cations are in one fixed quasi-random arrangement. Coordinations are Hoppe's effective ones, with their weighted bond lengths. The dopants' and vacancies' sites aren't searched again in the reversed state, so it can differ in energy. Uniform reversal is a climbing elastic band on which the columns of atoms along c are held in step. The atoms are otherwise free. A barrier is its top over the starting state. That top wasn't tested for a second unstable direction, so a lower way may lie beside it. The polarisation is half the charge that a reversal moves along c, by Berry phases. Those phases, and the images' and the reversed state's energies, are at (¼, ¼, ¼). The steepest slope is the field along c at which the band's own path would run downhill throughout. Nothing is relaxed in a field, so it only estimates the intrinsic coercive field. Real films switch by nuclei and moving walls, at lower fields. The free path holds no atoms, and its barrier depends on the cell's size. It was searched with PET-MAD, on which its way between the saddles rests. The other methods have only the saddle that is highest in the main one.", "known_errors": ["The checks against measurements give mean differences, for r²SCAN+rVV10 unless another method is named. Our marks were set beforehand. A value's is in brackets, and changes between compositions or stresses have to be within 50% of their size, with 80% going the right way.", "The polarisation, against the remanent one of AlScN, AlBN, AlYN, AlGdN, GaScN and ZnMgO films: 7% off on 15 values (mark 10%); the changes are 37% off; 6 of 6 go the right way. This met our marks.", "The steepest slope of a uniform reversal's energy against its polarisation, in stress-free cells, against alloy films' coercive fields: 4.0 times as large on 9 values (mark 50%). This missed our marks. In clamped AlScN it's 6 times. Films switch by nuclei and moving walls.", "That slope's relative changes, against those of coercive fields: the changes are 39% off; 12 of 14 go the right way. This met our marks.", "Barriers have no measured values. Other dopants weren't checked, nor the effects of vacancies.", "VASP's r²SCAN+rVV10 differs by 1% on 6 barriers (of 228 meV per formula unit on average).", "In undoped crystals, on 24 barriers (of 409 meV per formula unit on average), the differences from the RPA are 3% for r²SCAN+rVV10, 4% for r²SCAN, 8% for PBEsol, 4% for LDA and 2% for HSE06.", "The free path is searched twice, the second time harder, and the lower sound one is kept. ", "Our DFT code warns that the Berry phases' mesh is coarse, but 2×2×4 k-points changed 7 polarisations by 0.2% at most.", "Another quasi-random arrangement of the dopants changed 12 uniform barriers by 4% on average, and 19 meV per formula unit at most."], "starting_state": {"r²SCAN+rVV10": {"a_A": 3.157, "c_A": 4.959, "c_over_a": 1.571, "mean_u": 0.3859, "least_and_most_buckling_of_a_column_A": [0.38, 0.67], "volume_per_cation_site_A3": 21.41, "by_element": {"Al": {"coordination": 3.9, "bond_A": 1.889, "bader_charge_e": 2.5}, "Ti": {"coordination": 3.9, "bond_A": 1.918, "bader_charge_e": 2.04}, "Li": {"coordination": 3.9, "bond_A": 2.035, "bader_charge_e": 0.88}, "N": {"coordination": 3.9, "bond_A": 1.902, "bader_charge_e": -2.29}}}, "gap_eV": {"r²SCAN+rVV10": 1.29, "HSE06": 2.08}}, "uniform_reversal": {"by the layered hexagonal structure": {"motion": "Each buckled layer flattens, and buckles the other way.", "barrier_meV_per_formula_unit": {"r²SCAN+rVV10": 90.1, "r²SCAN": 99.0, "PBEsol": 63.8, "LDA": 57.2, "HSE06": 90.7}, "polarisation_uC_per_cm2": {"r²SCAN+rVV10": 128.6, "r²SCAN": 128.7, "PBEsol": 127.2, "LDA": 128.5}, "steepest_slope_as_a_field_there_and_back_MV_per_cm": {"r²SCAN+rVV10": [13.7, 15.2], "r²SCAN": [14.9, 16.4], "PBEsol": [10.5, 11.9], "LDA": [9.6, 11.2]}, "reversed_state's_energy_meV_per_formula_unit": {"r²SCAN+rVV10": -2.2, "r²SCAN": -2.3, "PBEsol": -2.3, "LDA": -2.1}, "r²SCAN+rVV10": {"anions'_mean_travel_against_the_cations_A": 1.133, "effective_charge_of_an_anion_over_that_travel_e": -3.03, "images": {"charge_switched_uC_per_cm2": [0.0, 7.9, 19.1, 35.1, 57.2, 81.7, 132.0, 180.8, 202.8, 223.4, 238.6, 249.5, 257.2], "energy_meV_per_formula_unit": [0.0, 8.1, 28.2, 54.8, 78.9, 87.8, 73.1, 89.7, 81.5, 56.8, 28.5, 6.6, -2.2], "largest_force_left_eV_per_A": 0.08}}, "top": {"r²SCAN+rVV10": {"a_A": 3.293, "c_A": 4.329, "c_over_a": 1.315, "mean_u": 0.543, "least_and_most_buckling_of_a_column_A": [-0.22, -0.12], "volume_per_cation_site_A3": 20.32, "by_element": {"Al": {"coordination": 4.2, "bond_A": 1.917, "bader_charge_e": 2.52}, "Ti": {"coordination": 4.3, "bond_A": 1.952, "bader_charge_e": 2.06}, "Li": {"coordination": 4.4, "bond_A": 2.041, "bader_charge_e": 0.87}, "N": {"coordination": 4.2, "bond_A": 1.931, "bader_charge_e": -2.3}}}, "gap_eV": {"r²SCAN+rVV10": 1.36, "HSE06": 2.24}}}}, "lowest_free_path_found": {"search": "PET-MAD relaxed 10 paths, towards 1 reversed state. The one that was kept, by its r²SCAN+rVV10 top, began as the route by the layered hexagonal structure, taken by single columns. It has 21 high summits in PET-MAD, of which r²SCAN+rVV10 refined 1.", "barrier_meV_per_formula_unit": {"r²SCAN+rVV10": 65.8, "r²SCAN": 62.8, "PBEsol": 63.5, "HSE06": 61.9}, "r²SCAN+rVV10": {"barrier_eV_per_cell": 3.16, "barrier_over_the_lowest_uniform_one": 0.73, "columns_at_the_top": {"under a fifth of the way": 17, "on their way": 1, "over four fifths of the way": 6}}, "top": {"r²SCAN+rVV10": {"a_A": 3.169, "c_A": 4.998, "c_over_a": 1.577, "mean_u": 0.4482, "least_and_most_buckling_of_a_column_A": [-0.64, 0.7], "volume_per_cation_site_A3": 21.74, "by_element": {"Al": {"coordination": 3.9, "bond_A": 1.884, "bader_charge_e": 2.5}, "Ti": {"coordination": 3.9, "bond_A": 1.916, "bader_charge_e": 2.04}, "Li": {"coordination": 3.7, "bond_A": 2.024, "bader_charge_e": 0.87}, "N": {"coordination": 3.8, "bond_A": 1.898, "bader_charge_e": -2.29}}}, "gap_eV": {"r²SCAN+rVV10": 1.36, "HSE06": 2.18}}}, "changes": {"from": "AlN, stress-free", "the barrier to uniform reversal by the layered hexagonal structure, in meV per formula unit": {"r²SCAN+rVV10": -136.1, "r²SCAN": -135.8, "PBEsol": -130.7, "LDA": -136.9, "HSE06": -132.9, "methods_agree_on_the_sign": "yes"}, "the barrier on the lowest free path found, in meV per formula unit": {"r²SCAN+rVV10": -29.2, "r²SCAN": -28.6, "PBEsol": -29.0, "methods_agree_on_the_sign": "yes"}, "the polarisation that reverses by the layered hexagonal structure, in μC/cm²": {"r²SCAN+rVV10": -6.4, "r²SCAN": -6.0, "PBEsol": -6.6, "LDA": -7.5, "methods_agree_on_the_sign": "yes"}}, "r²SCAN+rVV10_structure_at_the_top_by_the_layered_hexagonal_structure": {"cell_A": [[9.879, 0.0, 0.0], [0.0, 11.407, 0.0], [0.0, 0.0, 8.657]], "fractional_positions": {"Al": "0.9985 0.0034 0.9614; 0.1621 0.2520 0.9408; 0.0037 0.1667 0.2143; 0.1672 0.4125 0.2108; 0.9963 0.9995 0.4577; 0.1637 0.2512 0.4779; 0.9973 0.1647 0.7056; 0.1616 0.4178 0.7097; 0.0010 0.4987 0.9554; 0.0022 0.6697 0.2145; 0.1653 0.9180 0.2120; 0.9985 0.5041 0.4654; 0.1682 0.7484 0.4519; 0.9958 0.6715 0.7077; 0.1602 0.9136 0.7104; 0.3273 0.1703 0.2232; 0.4982 0.4132 0.2095; 0.5014 0.2492 0.4600; 0.3290 0.5006 0.9576; 0.5016 0.7402 0.9840; 0.4978 0.9177 0.2128; 0.5025 0.7435 0.4332; 0.5031 0.9083 0.7095; 0.8390 0.2507 0.9544; 0.6685 0.1660 0.2200; 0.6691 0.9971 0.4554; 0.8344 0.2496 0.4656; 0.6708 0.1642 0.7027; 0.8333 0.4181 0.7062; 0.6711 0.5033 0.9701; 0.8318 0.7439 0.9774; 0.8369 0.9146 0.2147; 0.6689 0.5067 0.4513; 0.8273 0.7460 0.4426; 0.6664 0.6731 0.7258; 0.8356 0.9108 0.7073", "Ti": "0.1708 0.7429 0.9665; 0.3309 0.0050 0.9484; 0.4994 0.2489 0.9613; 0.3340 0.0028 0.4719; 0.5043 0.4179 0.7137; 0.3313 0.5065 0.4617; 0.6712 0.9993 0.9657; 0.8353 0.4147 0.2162", "Li": "0.3305 0.1715 0.7047; 0.3320 0.6669 0.2113; 0.3383 0.6745 0.7156; 0.6672 0.6692 0.1992", "N": "0.0001 0.0025 0.2305; 0.1626 0.2505 0.2445; 0.9958 0.1638 0.4809; 0.1602 0.4202 0.4838; 0.9967 0.0007 0.7335; 0.1522 0.2546 0.7205; 0.0005 0.1684 0.9831; 0.1641 0.4146 0.9805; 0.0038 0.5011 0.2356; 0.1571 0.7590 0.2282; 0.9973 0.6681 0.4791; 0.1624 0.9181 0.4823; 0.9963 0.5024 0.7293; 0.1525 0.7557 0.7376; 0.0000 0.6586 0.9864; 0.1651 0.9237 0.9822; 0.3313 0.0031 0.2358; 0.5017 0.2470 0.2297; 0.3354 0.1706 0.4719; 0.5093 0.4147 0.4840; 0.3330 0.9912 0.7276; 0.5131 0.2492 0.7374; 0.3257 0.1731 0.9902; 0.5003 0.4165 0.9801; 0.3340 0.4830 0.2364; 0.5015 0.7608 0.2154; 0.3338 0.6684 0.4761; 0.5042 0.9156 0.4802; 0.3327 0.4860 0.7289; 0.5103 0.7567 0.7527; 0.3300 0.6599 0.9795; 0.4989 0.9264 0.9839; 0.6684 0.0013 0.2301; 0.8348 0.2454 0.2360; 0.6671 0.1646 0.4784; 0.8327 0.4170 0.4797; 0.6700 0.0008 0.7336; 0.8321 0.2501 0.7281; 0.6747 0.1692 0.9875; 0.8371 0.4134 0.9839; 0.6657 0.4869 0.2279; 0.8422 0.7539 0.2232; 0.6661 0.6663 0.4929; 0.8322 0.9145 0.4790; 0.6727 0.5001 0.7384; 0.8360 0.7518 0.7436; 0.6705 0.6617 0.9719; 0.8368 0.9166 0.9851"}}, "run_times": ["one route's r²SCAN+rVV10 relaxations and elastic bands in our DFT code, with starts and steps from PET-MAD (96 atoms): 655 s on 8 vCPUs (AMD EPYC 9755).", "a search for paths with PET-MAD, and its r²SCAN+rVV10 saddles in our DFT code, 2 runs (96 atoms): 2,655 to 5,960 s each on 16 vCPUs (AMD EPYC 9755, Intel Xeon Platinum 8488C).", "r²SCAN+rVV10 single points in our DFT code, with a search for lower electronic states and Bader charges (96 atoms): 868 s on 8 vCPUs (AMD EPYC 9755).", "the phases, bands and saddle relaxed again in r²SCAN, in our DFT code, with steps from PET-MAD (96 atoms): 454 s on 8 vCPUs (AMD EPYC 9755).", "r²SCAN single points in our DFT code, with a search for lower electronic states (96 atoms): 475 s on 8 vCPUs (AMD EPYC 9755).", "the phases, bands and saddle relaxed again in PBEsol, in our DFT code, with steps from PET-MAD (96 atoms): 304 s on 8 vCPUs (AMD EPYC 9755).", "PBEsol single points in our DFT code, with a search for lower electronic states (96 atoms): 204 s on 8 vCPUs (AMD EPYC 9755).", "the phases, bands and saddle relaxed again in LDA, in our DFT code, with steps from PET-MAD (96 atoms): 401 s on 8 vCPUs (AMD EPYC 9755).", "LDA single points in our DFT code, with a search for lower electronic states (96 atoms): 287 s on 8 vCPUs (AMD EPYC 9755).", "HSE06 single points in our DFT code, with a search for lower electronic states (96 atoms): 109 s on one H100.", "r²SCAN+rVV10 single points in our DFT code, with a search for lower electronic states and Berry phases (96 atoms): 498 s on 8 vCPUs (AMD EPYC 9755).", "r²SCAN single points in our DFT code, with a search for lower electronic states and Berry phases (96 atoms): 462 s on 8 vCPUs (AMD EPYC 9755).", "PBEsol single points in our DFT code, with a search for lower electronic states and Berry phases (96 atoms): 132 s on 8 vCPUs (AMD EPYC 9755).", "LDA single points in our DFT code, with a search for lower electronic states and Berry phases (96 atoms): 125 s on 8 vCPUs (AMD EPYC 9755)."]}